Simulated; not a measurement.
{"material": "amorphous C₄₃Si₃₁H₂₆ at 2.373 g/cm³", "nominal_atomic_percent": {"C": 43.0, "H": 26.0, "Si": 31.0}, "how_its_cells_were_made": "Learned potentials (NEPs) cooled 6 melts of about 123 atoms (starting temperature 3500 to 4000 K) at 7.9 to 35 K/ps, at the stated density. Of several coolings of each, the amorphous one of lowest energy was annealed by the learned potential PET-MAD. The amorphous ones were 6 from the NEP fitted to PBEsol. VASP, in r²SCAN+rVV10 without spin, then relaxed each glass's atoms at 0 K. Springs hindered gas molecules from forming while it was hot. The density is an input. So fast a quench leaves far more dangling bonds than a real film has, and the composition may really crystallise or unmix.", "cell": "Number 1 of 6. One cell's values scatter about the glass's.", "atoms_in_the_cell": {"C": 53, "H": 32, "Si": 38}, "structure": {"method": "A learned potential's quench, last relaxed in r²SCAN+rVV10 by our DFT code.", "cubic_cell_side_angstrom": 10.67, "positions_angstrom": {"C": [[5.08, 2.7, 9.65], [2.26, 0.75, 3.02], [5.61, 4.0, 5.84], [7.87, 2.98, 4.53], [1.64, 3.95, 8.52], [3.33, 5.97, 6.68], [3.52, 9.23, 0.82], [4.95, 9.2, 3.11], [7.61, 2.94, 3.05], [4.98, 6.67, 1.34], [6.9, 6.12, 7.05], [0.15, 1.12, 8.72], [4.86, 7.61, 8.53], [8.55, 3.84, 2.21], [8.81, 5.14, 2.98], [4.38, 6.97, 5.76], [9.07, 3.46, 9.44], [2.07, 8.71, 3.92], [4.97, 6.24, 4.55], [2.71, 6.54, 9.72], [7.53, 5.93, 10.27], [7.42, 5.73, 3.24], [7.2, 7.14, 2.75], [10.46, 5.27, 0.22], [4.12, 3.52, 1.62], [9.69, 5.66, 7.82], [7.9, 0.82, 9.66], [4.85, 3.97, 8.72], [2.79, 1.74, 7.49], [0.83, 10.59, 5.96], [2.27, 9.54, 8.53], [7.89, 8.6, 8.6], [4.53, 2.99, 2.98], [8.01, 3.31, 8.14], [10.14, 10.23, 3.01], [2.49, 3.62, 5.0], [10.42, 10.37, 1.43], [6.64, 8.92, 0.36], [8.57, 0.51, 6.6], [9.46, 4.95, 4.33], [10.61, 2.82, 6.37], [6.38, 9.14, 6.21], [10.32, 1.23, 1.0], [5.87, 1.41, 7.1], [9.3, 0.69, 3.47], [9.71, 9.34, 0.51], [6.28, 0.85, 4.31], [8.46, 4.17, 5.17], [4.92, 10.29, 9.01], [2.55, 1.3, 10.57], [3.85, 9.93, 5.96], [2.3, 7.13, 6.8], [5.53, 1.0, 1.16]], "H": [[9.11, 8.52, 6.09], [3.26, 4.19, 1.62], [5.48, 0.47, 9.32], [7.19, 3.0, 0.54], [1.66, 6.35, 9.94], [10.42, 4.45, 4.22], [10.52, 2.78, 5.28], [9.65, 5.93, 4.78], [6.62, 5.35, 10.03], [0.38, 0.12, 9.09], [9.42, 5.83, 2.39], [0.43, 9.59, 6.2], [1.53, 3.06, 1.73], [10.45, 9.0, 10.45], [0.8, 10.07, 1.3], [4.89, 5.6, 1.44], [6.68, 5.09, 2.73], [4.96, 4.07, 1.18], [4.87, 3.85, 3.57], [10.29, 6.32, 7.19], [7.9, 7.87, 3.16], [5.04, 6.61, 8.91], [1.23, 6.92, 6.92], [1.75, 4.24, 4.48], [9.66, 9.26, 3.2], [9.47, 8.44, 1.1], [2.31, 6.91, 1.63], [0.49, 4.76, 0.89], [1.47, 7.87, 3.55], [3.94, 1.53, 5.09], [10.55, 6.35, 0.4], [1.21, 9.3, 8.7]], "Si": [[2.46, 10.66, 6.92], [5.22, 10.33, 7.16], [6.11, 2.3, 5.49], [3.25, 5.06, 8.56], [10.62, 4.67, 9.11], [3.21, 10.25, 9.96], [5.34, 9.81, 1.34], [3.95, 4.8, 5.36], [3.18, 2.16, 3.99], [4.12, 2.13, 0.41], [5.98, 8.79, 9.32], [4.5, 2.28, 7.97], [1.74, 3.16, 6.71], [8.1, 9.34, 6.85], [5.42, 9.94, 4.73], [9.56, 1.69, 9.94], [6.31, 4.41, 7.6], [1.78, 2.08, 9.02], [5.7, 7.5, 6.86], [8.13, 1.03, 4.81], [8.11, 6.62, 8.44], [7.57, 1.48, 7.88], [1.07, 10.33, 4.09], [10.34, 1.06, 6.9], [2.99, 7.82, 8.4], [6.75, 5.36, 5.12], [6.75, 7.14, 0.9], [8.14, 9.66, 10.16], [6.03, 1.85, 2.76], [9.19, 4.02, 6.86], [8.7, 4.56, 0.28], [9.36, 2.08, 2.36], [3.06, 8.26, 5.49], [6.57, 1.86, 10.5], [3.15, 9.63, 2.66], [1.48, 1.59, 1.43], [5.32, 7.33, 3.07], [3.39, 7.3, 0.66]]}}, "density": {"method": "It's an input.", "g_per_cm3": 2.37}, "pressure": {"method": "The static pressure at that density, in r²SCAN+rVV10 by our DFT code.", "known_error": "It was within 1.5 GPa of VASP's in 19 films. It depends on the quench, and isn't a prediction of a deposited film's stress.", "gpa": -1.4}, "thermal_conductivity": {"method": "Calculated by the harmonic theory of Allen and Feldman, in r²SCAN+rVV10 without spin, by our plane-wave PAW DFT code. That relaxed the cell's atoms again at its volume, to 0.003 eV/Å, and found its force constants by perturbation theory, at 500 eV and the k-point (¼, ¼, ¼). They were interpolated to 4×4×4 wavevectors, with the long-ranged forces of the Born charges. A mode's diffusivity sums its couplings to the others by the heat flux, and we gave that sum's delta function a Gaussian's standard deviation of 1.9 meV, which is four spacings of the lower half of the modes. The modes have Bose–Einstein statistics, and the structure is frozen at every temperature. Anharmonicity, the long free paths of sound waves, any electrons' heat and a film's interfaces are left out.", "known_error": "It failed its check, and can read far too low. For 17 films of silicon nitride, silicon and carbon at room temperature, it gave a median 0.7 of the measured value, and 0.4 to 1.0 for eight in ten. It told them apart no better than one constant does. Hydrogenated silicon came out at a third of the measured value, and a bulk diamond-like carbon at under a tenth. Three carbon films read 0.8 to 1.5 at room temperature, and 0.4 to 0.9 at 100 K.", "cautions": ["Some of these results are doubtful; see the notes after them."], "at_300_k_w_per_m_k": 1.06, "along_x_y_and_z_at_300_k_w_per_m_k": [0.943, 0.937, 1.31], "by_temperature_w_per_m_k": {"100 K": 0.432, "150 K": 0.674, "200 K": 0.848, "250 K": 0.973, "300 K": 1.06, "400 K": 1.18, "500 K": 1.25, "600 K": 1.29}, "notes_on_the_results": {"cautions": ["In this cell, halving or doubling the Gaussian changes the value at 300 K by 10%.", "In this cell, halving or doubling the Gaussian changes the value at 100 K by 23%."]}}, "dielectric_response": {"method": "Perturbation theory in r²SCAN+rVV10 by our DFT code, on a shifted 2×2×2 mesh, with the ions' part from the harmonic modes at Γ. One soft mode can dominate that part in a cell.", "known_error": "These weren't checked against measurements, and defect levels in a quenched cell's gap can inflate them. In 16 cells the electronic constant was a median 7% above that of a method in VASP, and the static one 11%.", "electronic_dielectric_constant": 5.98, "static_dielectric_constant": 8.71, "mean_born_charges_e": {"C": -1.74, "H": -0.08, "Si": 2.5}}, "run_times": ["r²SCAN+rVV10 relaxation, perturbation theory with a field and Allen–Feldman sums in our DFT code (123 atoms): 768 s on 16 vCPUs (AMD EPYC)."]}